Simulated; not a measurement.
{"formula": "Ta2AlC", "space_group": "P6_3/mmc", "property": "the elastic constants, and the bulk, shear and Young's moduli", "method": {"name": "small strains, starting from the crystal as relaxed in RPBE", "program": "our DFT code", "run_in": "RPBE", "as_run": ["Our DFT code strained the relaxed crystal, in RPBE."], "in_general": "The cell is strained slightly along each independent direction, its atoms are relaxed, and the elastic constants are read from the stresses, in the ground state's own method and magnetic order. The moduli are Hill's means for a dense polycrystal at 0 K. They say how a perfect crystal gives at first, and nothing of when it yields or breaks. Our DFT code, VASP or ABINIT gives the forces and stresses, and our own scripts fit the constants to them. Outside our DFT code they also relax the atoms, and they correct VASP's stress for its cutoff."}, "notes": ["Our DFT code strained the relaxed crystal, in RPBE."], "structure": {"cell": {"a": 3.107, "c": 14.039}, "sites": [["Ta", "4f", "1/3", "2/3", 0.5898], ["Al", "2c", "1/3", "2/3", 0.25], ["C", "2a", 0, 0, 0]], "relaxed_in": "RPBE", "starting_structure": "a calculated one from the Materials Project"}, "values": {"bulk_modulus_in_GPa": 188, "shear_modulus_in_GPa": 120, "Young's_modulus_in_GPa": 297}, "notes_on_the_results": {"notes": ["Elastic constants in GPa (atoms relaxed under strains of about 2%, x along a and y in the plane of a and b): C₁₁ = 330, C₁₂ = 112, C₁₃ = 122, C₃₃ = 317, C₄₄ = 146.", "A polycrystal, by Hill's mean: bulk modulus 188 GPa, shear modulus 120 GPa, Young's modulus 297 GPa, Poisson's ratio 0.24."]}, "run_times": {"this_calculation": ["Our DFT code, RPBE relaxation in a fixed cell for the elastic constants, 4 runs (8 atoms, 2,420 k-points): from 7 s to 43 s (both of those: 4 steps) on 16 vCPUs, summing to 86 s."]}}